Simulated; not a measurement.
{"formula": "Pd2NiGa", "space_group": "Fmmm", "property": "electric field gradients and quadrupole couplings", "method": {"name": "r²SCAN", "program": "our DFT code", "known_error": "In our tests on 74 crystals, none a known magnet or with a U, 83 quadrupole couplings lay typically 10% from the measured ones, but small ones can be far off, and in four salts with nearly degenerate d orbitals Fe's Mössbauer splittings were mostly 1.6 to 3 times too large."}, "notes": ["The gradients are for atoms at rest. Vzz is the tensor's principal value of largest size. A coupling is the size of eQVzz/h, for the isotope's tabulated quadrupole moment Q (Stone, IAEA, INDC(NDS)-0833, 2021). A site's number counts its element's sites in the structure's order.", "The gradient at Ni is less sure than the known error says. In our repeats of gradients over 0.3 × 10²¹ V/m² that passed our other checks, our DFT code's and VASP's sizes differed by over a quarter at 17 of 48 sites of Ni and 12 of 44 of Ir, against 4% of all others.", "The gradients are those of the magnetic state, whose order, uneven filling of the orbitals or slight distortion can give a site a gradient or an asymmetry that the structure's symmetry forbids. Where it makes a site's atoms differ, the largest is given. An NQR line leaves out the hyperfine field of that order, which would split it.", "The remaining notes are on the crystal's structure and ground state.", "r²SCAN can give a metal moments that are too large, or that the real one lacks, and can choose the wrong order."], "caution": "Some of these results are doubtful; see the notes after them.", "values": {"sites": {"Pd1": {"Vzz_1e21_V_per_m2": -5.84, "asymmetry": 0.26, "isotope": "105Pd", "quadrupole_coupling_size_MHz": 93.2, "highest_NQR_line_MHz": 27.6}, "Pd2": {"Vzz_1e21_V_per_m2": -2.57, "asymmetry": 0.28, "isotope": "105Pd", "quadrupole_coupling_size_MHz": 41.0, "highest_NQR_line_MHz": 12.1}, "Ni": {"Vzz_1e21_V_per_m2": 3.21, "asymmetry": 0.93, "isotope": "61Ni", "quadrupole_coupling_size_MHz": 12.6, "highest_NQR_line_MHz": 7.15}, "Ga": {"Vzz_1e21_V_per_m2": 1.48, "asymmetry": 0.33, "Vzz_axis": "along a", "isotope": "69Ga", "quadrupole_coupling_size_MHz": 6.11, "highest_NQR_line_MHz": 3.11}}}, "structure": {"cell": {"a": 6.947, "b": 7.797, "c": 7.978}, "sites": [["Pd", "8f", 0.25, 0.25, 0.25], ["Pd", "8g", 0.2048, 0, 0], ["Ni", "8h", 0, 0.2831, 0], ["Ga", "8i", 0, 0, 0.2727]], "relaxed_in": "r²SCAN", "starting_structure": "a calculated one from the Alexandria database"}, "ground_state": {"method": "r²SCAN", "program": "our DFT code", "energy_above_hull_meV_per_atom": 94, "magnetic_order": "antiferromagnetic", "kind_of_order_is_decided_in_this_method": false}, "notes_on_the_results": {"notes": ["By Löwdin's projections, Ga's p orbital along the axis of Vzz holds 0.74 electrons, and the two across it 0.78 each on average. These counts move charge from anions to cations, so they compare only between sites with like neighbours, and to about 0.03 electron. In our tests an imbalance of under 0.2 electron followed the gradient poorly.", "The gradient at Pd1 and Pd2 is what is left of large parts that cancel. In our repeats of gradients over 0.3 × 10²¹ V/m² that passed our other checks, our DFT code's and VASP's sizes differed by over a quarter at 3 of 36 sites of Pd and 12 of 55 of Pt.", "At Pd1, Pd2 and Ni, a coarser mesh of k-points may change the gradient by up to a quarter, or by 0.04 × 10²¹ V/m² where it is small.", "Where the asymmetry is near 1, Vzz's sign and axis say little.", "The remaining notes are on the crystal's structure and ground state.", "The magnetic order is undecided, since the lowest states are too close to rank with confidence."]}, "run_times": {"this_property": ["Our DFT code, r²SCAN single point with electric field gradients, 2 runs (16 atoms, spin-polarised): 36 s (392 k-points) and 56 s (864 k-points) on 16 vCPUs (AMD EPYC).", "Our DFT code, r²SCAN single point (16 atoms, 500 k-points, spin-polarised): 1.7 min on 16 vCPUs (Intel Xeon).", "Together these used 52 vCPU-minutes."]}}